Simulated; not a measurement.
{"property": "capture of carriers at a defect's level", "host": "4H-SiC", "formula": "SiC", "space_group": "P6_3mc", "defect": "As on a site of Si next to an interstitial C", "symbol": "As_Si–C_i", "level": "(0/-1)", "lies_on": "the hexagonal site of Si", "series": ["Capture at the levels of As_Si–C_i in 4H-SiC", "Capture at the (0/-1) level of As_Si in 4H-SiC, alone and with a neighbouring defect", "Capture at the (0/-1) level of C_i in 4H-SiC, alone and with a neighbouring defect"], "method": "Every value is calculated by DFT, and not measured, in our plane-wave PAW DFT code. Each is under its method's name: the screened hybrid HSE06; DD-r²SCAN, which is r²SCAN with a share of 1/ε∞ = 0.151 of unscreened exact exchange; the middle-range hybrid HISS; or plain r²SCAN, whose gap is too narrow. The cell has 160 sites, on r²SCAN's lattice, with a shifted 2×2×2 k-mesh and smooth cutoffs centred on 390 eV (HSE06, DD-r²SCAN, HISS and r²SCAN). Each charge's start came from a search of many sites, shapes and spins in r²SCAN and HSE06, on an earlier build. HSE06 relaxed those starts. To find two states that a downhill path joins, one charge's structure is then given the other charge and relaxed. Each method relaxed both states at those spins, and followed each along the line through the minima, with closed shells kept unpolarised. Lower electronic states were searched for at both minima's structures, and not at the other points. The points take a looser SCF tolerance than the default, which moved a test's energy by under 0.2 meV. Where the carrier leaves its orbital on the defect, the difference of the two curves is extended as a straight line. Levels have Kumagai and Oba's correction (Phys. Rev. B 89, 195205), and count from that method's own band edges. The ions beyond the cell are added, as a second vibration that a point charge displaces, to the relaxation energies, Huang–Rhys factors, light, barriers and cross-sections. Cross-sections follow Alkauskas, Yan and Van de Walle (Phys. Rev. B 90, 075202), on each method's anharmonic curves. All take HSE06's electron–phonon coupling with the bands within 26 meV of the edge, uncorrected for the cell's charge, and a point charge's Sommerfeld factor at HSE06's harmonic mean mass. That analysis is by our own code. There is no spin–orbit coupling, dispersion term, vibrational entropy or narrowing of the gap by vibrations.", "lab_check": {"result": "This kind missed most of the marks that were set before it was compared with measurements. Only its levels passed. The figures are HSE06's, mostly for Si, Ge and GaN, and no gate oxide or silicon nitride was checked.", "levels": "Passed in HSE06 and DD-r²SCAN, and missed in the other two. 55 of 57 were found, and missed by 0.13 eV on average (10% of the gap), and by up to 0.67. DD-r²SCAN's missed by 0.13, HISS's by 0.18 and r²SCAN's by 0.28. Differences within a host missed by 0.14 eV, which is 90% of their mean size, though those over 0.2 eV had the right sign in 93% of pairs. The only three in oxides (Ga₂O₃ and ZnO) were all about 0.4 eV too shallow (34 to 71% of their depth). HSE06's gaps of GaN and AlN are 8% too narrow, and the other hybrids' 5 to 16% too wide. Oxides' gaps may be further off.", "relaxation_energies": "Missed. 20 were too large by 0.17 eV on average (53% of the measured mean), as an offset and not a factor, and the other hybrids' were larger still. In GaN about 0.07 eV of that comes from how the measured ones are defined. Changes within a host were good to 28%, and those over 0.1 eV had the right sign in 96% of pairs. Ten phonon energies were 37% too low, largely as they leave out the ions beyond the cell.", "light": "Missed. All 16 energies were too low, by 0.45 eV on average (17%; DD-r²SCAN's missed by 12% and HISS's by 11%) and by up to 1.3 in ZnO, though changes over 0.2 eV within a host all had the right sign. Ten widths in GaN were within 11% on average, but their order was unreliable.", "cross_sections": "Missed badly. 30 of 44 got a value. The 16 that release under three times their relaxation energy were off by a median factor of 10, and by up to 10⁵. The other 14 were off by a median factor of about 6,000, and by up to 10¹⁰ or more, nearly all too low, as were all 7 at attractive centres.", "barriers": "Missed. The cross-sections' own had a value for only 11, which missed by 0.02 eV on average, or as much as their size. Of the 16 classical barriers on the curves, 8 were under 0.1 eV, and the rest were 0.12 to 2.3 eV. So a high barrier or a small cross-section here doesn't show that the real capture is slow."}, "known_error": "A random sample, of 69 levels of 25 defects, was repeated in HSE06 in a cell about twice as large, at one k-point. In gaps over 2 eV the levels moved by 0.3% of the gap on average, the relaxation energies by 1.5% of their mean and the barriers by 5% of theirs. In narrower gaps those were 1.3%, 7% and 27%, the last mostly in a few cases. Cross-sections typically moved under twofold, but at worst by over 10⁵ (in Ge). By the later, fuller set of those repeats, about one in nine distances between the minima, and one in seven Huang–Rhys factors, moved by 10% or more. Searching 26 crossings in all coordinates changed their barriers by about 20% of their mean, and lowered 5 by over 0.1 eV. In a small cell, VASP's HSE06 repeated 172 sums of the two relaxation energies to 0.3% of their mean in the wider gaps, and to 0.5% in the narrower. In one more it ended in another electronic state, and was 55% higher. A barrier that rests on an extended curve is rough. Searching 61 defects again, with three times the random moves, found a lower state at 7 of their 183 stable charges (4%).", "definitions": "Q is the mass-weighted distance along the straight line from the higher charge's minimum (x = 0) to the lower's (x = 1). A charge's relaxation energy is its energy at the other's structure above its own minimum. Its phonon energy is from the cell's curvature along Q about that minimum, and its Huang–Rhys factor counts the phonons in its relaxation. A barrier on the curves is the least classical energy at which the two states meet, with the carrier at its band's edge. Tunnelling or a crossing off the line can make a real activation energy far lower, and a repulsive centre's field adds to it. Marcus's is (released − λ)²/4λ, for the mean relaxation energy λ, where the two are within twofold. A capture is inverted if it releases more than the final charge's relaxation energy. Light's energies are vertical ones, between the level and that band's edge. They're given where they lie in the gap and both charges keep the carrier on the defect, and don't show that it glows. A width is at half height, for a Gaussian. It takes one vibration along the line for all those in the cell, and so is narrower than they would give wherever soft and stiff ones both take part. A cross-section is for direct capture by many phonons alone, into one final structure, and is the coefficient over √(3kT/m), with the density-of-states mass. It leaves out capture through excited or hydrogen-like states, other vibrations, Auger capture and light, so a real one can be far larger. The carrier is taken to be in its band, though many oxides trap holes by themselves. A host's atom between the sites, with an empty site beside it, has sometimes just swung aside by about 1 Å, with its bonds whole. A small v is a vacancy.", "band_gap_eV": {"HSE06": 3.14, "DD-r²SCAN": 3.5, "HISS": 3.68, "r²SCAN": 2.61}, "level_above_valence_band_eV": {"HSE06": 2.19, "DD-r²SCAN": 2.36, "HISS": 2.55, "r²SCAN": 1.8}, "distance_between_the_minima_u½Å": {"HSE06": 1.02, "DD-r²SCAN": 1.07, "HISS": 1.13, "r²SCAN": 1.01}, "longest_move_of_an_atom_Å": {"HSE06": 0.14, "DD-r²SCAN": 0.15, "HISS": 0.16, "r²SCAN": 0.15}, "part_of_each_relaxation_energy_from_ions_beyond_the_cell_eV": 0.09, "states": [{"charge": 0, "net_spin_μB": 1, "structure_in_HSE06": "One C lies between the sites, with 1 C at 1.40 Å, 1 As at 1.77 Å and 3 Si at 1.99 to 2.22 Å. One As lies 0.46 Å from a 4-fold site of Si, with 4 C at 1.77 to 1.93 Å. Those two atoms are 1.77 Å apart.", "relaxation_energy_eV": {"HSE06": 0.46, "DD-r²SCAN": 0.48, "HISS": 0.54, "r²SCAN": 0.43}, "phonon_energy_meV": {"HSE06": 53, "DD-r²SCAN": 51, "HISS": 52, "r²SCAN": 50}, "Huang_Rhys_factor": {"HSE06": 7.8, "DD-r²SCAN": 8.4, "HISS": 9.4, "r²SCAN": 7.5}}, {"charge": -1, "net_spin_μB": 0, "structure_in_HSE06": "One C lies between the sites, with 1 C at 1.46 Å, 1 As at 1.74 Å and 2 Si at 1.93 to 1.96 Å. One As lies 0.42 Å from a 4-fold site of Si, with 4 C at 1.74 to 1.93 Å. Those two atoms are 1.74 Å apart.", "relaxation_energy_eV": {"HSE06": 0.42, "DD-r²SCAN": 0.44, "HISS": 0.48, "r²SCAN": 0.4}, "phonon_energy_meV": {"HSE06": 57, "DD-r²SCAN": 57, "HISS": 58, "r²SCAN": 56}, "Huang_Rhys_factor": {"HSE06": 6.5, "DD-r²SCAN": 6.9, "HISS": 7.6, "r²SCAN": 6.2}}], "electron_capture": {"reaction": "As_Si–C_i(0) + e⁻ → As_Si–C_i(-1)", "centre": "neutral", "energy_released_eV": {"HSE06": 0.95, "DD-r²SCAN": 1.14, "HISS": 1.13, "r²SCAN": 0.81}, "Marcus's_barrier_eV": {"HSE06": 0.15, "DD-r²SCAN": 0.25, "HISS": 0.18, "r²SCAN": 0.09}, "emitted_light_eV": {"HSE06": 0.53, "DD-r²SCAN": 0.7, "HISS": 0.64, "r²SCAN": 0.41}, "its_width_at_0_K_eV": {"HSE06": 0.37, "DD-r²SCAN": 0.37, "HISS": 0.38}, "absorbed_light_that_frees_the_carrier_eV": {"HSE06": 1.41, "DD-r²SCAN": 1.63, "HISS": 1.67, "r²SCAN": 1.23}, "direct_multiphonon_cross_section_at_300_K_cm²": {"HSE06": 3.7e-16, "DD-r²SCAN": 4.3e-17, "HISS": 1.2e-16, "r²SCAN": 1.3e-15}, "its_range_among_the_hybrids_in_decades": 0.9, "in_HSE06": {"coupling_eV_per_u½Å": 0.076, "coupling_taken_at": "As_Si–C_i(-1)", "Sommerfeld_factor_at_300_K": 1.0, "coefficient_at_300_K_cm³_per_s": 7.4e-09, "cross_section_cm²": {"150 K": 3.9e-16, "450 K": 4.6e-16}, "its_activation_energy_near_300_K_eV": 0.01}}, "hole_capture": {"reaction": "As_Si–C_i(-1) + h⁺ → As_Si–C_i(0)", "centre": "attractive", "energy_released_eV": {"HSE06": 2.19, "DD-r²SCAN": 2.36, "HISS": 2.55, "r²SCAN": 1.8}, "barrier_rests_on_an_extended_curve_in": "HSE06, DD-r²SCAN, HISS and r²SCAN", "barrier_on_the_curves_eV": {"HSE06": "over 2.5", "DD-r²SCAN": "over 2.5", "HISS": "over 2.5"}, "Marcus's_barrier_eV": {"HSE06": 1.74, "DD-r²SCAN": 1.93, "HISS": 2.03, "r²SCAN": 1.17}, "emitted_light_eV": {"HSE06": 1.73, "DD-r²SCAN": 1.87, "HISS": 2.01, "r²SCAN": 1.37}, "its_width_at_0_K_eV": {"HSE06": 0.42, "DD-r²SCAN": 0.43, "HISS": 0.45, "r²SCAN": 0.4}, "absorbed_light_that_frees_the_carrier_eV": {"HSE06": 2.61, "DD-r²SCAN": 2.8, "HISS": 3.04, "r²SCAN": 2.2}, "doubts_on_the_cross_section": "In HSE06 the capture releases over three times its relaxation energy, where one vibration gives far too little, and other routes usually take over. An attractive centre often captures much faster through its hydrogen-like states.", "direct_multiphonon_cross_section_at_300_K_cm²": {"HSE06": 1.1e-23, "DD-r²SCAN": "under 1e-24", "HISS": "under 1e-24", "r²SCAN": 3.2e-21}, "in_HSE06": {"coupling_eV_per_u½Å": 0.017, "coupling_taken_at": "As_Si–C_i(0)", "Sommerfeld_factor_at_300_K": 13.0, "coefficient_at_300_K_cm³_per_s": 9.8e-17, "cross_section_cm²": {"150 K": 9.1e-24, "450 K": 2.6e-23}, "its_activation_energy_near_300_K_eV": 0.04}}, "agreement_between_methods": {"the_level_lies": {"in the gap's upper half": "HSE06, DD-r²SCAN, HISS and r²SCAN"}, "the_lower_barrier_on_the_curves_is": {"the electron's": "HSE06, DD-r²SCAN, HISS and r²SCAN"}, "the_electron's_capture_is": {"inverted": "HSE06, DD-r²SCAN, HISS and r²SCAN"}, "the_hole's_capture_is": {"inverted": "HSE06, DD-r²SCAN, HISS and r²SCAN"}, "range_of_λ_among_the_hybrids_as_percent_of_its_mean": 16}, "atoms_in_HSE06": {"orbital_that_takes_the_carrier": "By Löwdin's projections at x = 0.5 and one k-point, which can make like atoms differ, it has 43% on C1 (mostly p) and 14% on C2 (mostly p), and 3% on the half of the atoms that is furthest from the defect.", "bonds_and_near_distances_that_change_most_Å_from_0_to_-1": ["Si2–C1 2.158 → 1.959", "Si3–C1 2.222 → 2.299", "C7–Si1 2.098 → 2.163", "C2–C1 1.400 → 1.456", "C6–Si2 1.856 → 1.911", "Si3–C2 1.870 → 1.816"], "columns": "atom | place at x = 0, in Å from the defect's middle | move to x = 1, in Å | moments at x = 0 and 1, in μB | Bader charges likewise", "nearest_atoms": ["C1 | 0.00 0.88 0.05 | -0.14 0.01 0.00 | 0.35 0.00 | -1.17 -1.54", "As1 | 0.00 -0.88 -0.05 | -0.01 0.04 -0.01 | 0.06 0.00 | 1.41 1.44", "C2 | 0.04 1.77 -1.03 | 0.03 0.03 -0.03 | 0.13 0.00 | -1.99 -2.15", "C3 | -1.60 -1.48 -0.88 | 0.01 -0.02 -0.01 | 0.02 0.00 | -2.38 -2.42", "C4 | 1.61 -1.45 -0.88 | -0.01 0.01 0.00 | 0.03 0.00 | -2.38 -2.41", "C5 | 0.01 -0.70 1.88 | 0.00 0.00 0.00 | 0.01 0.00 | -2.32 -2.35", "Si1 | 0.02 1.26 2.00 | -0.02 0.00 -0.06 | 0.02 0.00 | 2.84 2.83", "Si2 | -1.57 2.34 -0.22 | 0.04 -0.09 0.01 | 0.06 0.00 | 2.87 2.91", "Si3 | 1.62 2.37 -0.23 | -0.02 -0.02 -0.03 | 0.05 0.00 | 2.87 2.89", "C6 | -1.55 4.08 -0.87 | -0.01 -0.02 0.02 | 0.03 0.00 | -2.87 -2.87", "C7 | 0.02 1.30 4.09 | 0.00 0.00 0.01 | 0.00 0.00 | -2.77 -2.76"]}, "curves_in_HSE06": {"columns": "x | Q in u½Å | the cell's energy in eV above its own minimum, of As_Si–C_i(0) | of As_Si–C_i(-1). Brackets mark a point that the curve leaves out, as one charge's electrons are changing their state there or before it, and a dash one that wasn't obtained.", "points": ["-2.90 | -2.95 | 2.599 | (3.756)", "-2.11 | -2.15 | 1.395 | (2.464)", "-1.36 | -1.38 | 0.589 | 1.501", "-0.63 | -0.64 | 0.131 | 0.788", "0.00 | 0.00 | 0.000 | 0.330", "0.25 | 0.25 | 0.022 | 0.194", "0.50 | 0.51 | 0.089 | 0.091", "0.75 | 0.76 | 0.205 | 0.024", "1.00 | 1.02 | 0.372 | 0.000", "1.61 | 1.64 | 1.021 | 0.173", "2.12 | 2.15 | 1.838 | 0.641", "2.59 | 2.63 | (2.861) | 1.442", "3.04 | 3.09 | – | 2.649"]}, "host_crystal": {"primitive_cell_Å": ["3.0779 0.0000 0.0000", "-1.5390 2.6655 0.0000", "0.0000 0.0000 10.0772"], "supercell_matrix": [[0, 4, 0], [2, -1, -1], [-5, -2, 0]], "nearest_image_Å": 12.3, "means_over_directions_in_r²SCAN": {"optical_permittivity": 6.64, "static_permittivity": 10.0, "mean_longitudinal_optical_phonon_meV": 121}, "masses_of_one_band_and_valley_in_HSE06": {"electron": {"density_of_states": 0.35, "harmonic_mean": 0.34}, "hole": {"density_of_states": 1.6, "harmonic_mean": 0.68}}}, "run_times": ["HSE06 relaxation and search for lower electronic states in our DFT code, 3 runs (161 atoms): 24 to 25 s each on one H100.", "HSE06 in our DFT code: both charges' relaxations, the points of both curves, and the searches for lower electronic states (161 atoms): 173 s on one H100.", "HSE06 relaxation of the perfect supercell, and band edges in the primitive cell, in our DFT code (160 atoms): 12 s on one H200.", "HSE06 electron–phonon couplings with the band edges in our DFT code (161 atoms): 111 s on one H100.", "DD-r²SCAN in our DFT code: both charges' relaxations, the points of both curves, and the searches for lower electronic states (161 atoms): 211 s on one H100.", "DD-r²SCAN relaxation of the perfect supercell, and band edges in the primitive cell, in our DFT code (160 atoms): 15 s on one H100.", "HISS in our DFT code: both charges' relaxations, the points of both curves, and the searches for lower electronic states (161 atoms): 222 s on one H100.", "HISS relaxation of the perfect supercell, and band edges in the primitive cell, in our DFT code (160 atoms): 33 s on one H200.", "r²SCAN in our DFT code: both charges' relaxations, the points of both curves, and the searches for lower electronic states (161 atoms): 946 s on 32 vCPUs (AMD EPYC 9755).", "r²SCAN relaxation of the perfect supercell, and band edges in the primitive cell, in our DFT code (160 atoms): 17 s on 32 vCPUs (AMD EPYC)."]}